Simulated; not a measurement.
{"formula": "MoNi3", "space_group": "Pmmn", "property": "electron–phonon coupling and superconductivity", "method": {"name": "Harmonic phonons and their coupling to the electrons by linear response in r²SCAN, without spin–orbit coupling, and then the isotropic Eliashberg equations, with an assumed μ* of 0.13, the conventional value (arXiv:cond-mat/9604124), which we take at the phonons' root mean square energy", "program": "dft", "known_error": "In our tests on 39 superconductors it gave 0.3 to 5.5 times the measured transition temperature, and typically 1.3 times, on 20 its λ was typically 1.5 times the value inferred from experiment, and a few metals that hardly superconduct, or don't, got transitions of up to 12 K."}, "notes": ["The mesh of phonons stands for a supercell 13 Å wide. The electrons' smearing of 0.4 eV, with which the phonons were calculated, can hide a weak charge-density wave. For the sums over the Fermi surface, the phonons and their coupling were interpolated onto a much denser mesh.", "A transition temperature of zero means that none was found down to 0.1 K."], "caution": "Some of these results are doubtful; see the notes after them.", "values": {"electron_phonon_coupling_lambda": 0.32, "lambda_by_the_element_that_moves": {"Mo": 0.09, "Ni": 0.23}, "three_lowest_branches_share_of_lambda_percent": 18, "most_strongly_coupled_share_of_the_zone_that_gives_half_of_lambda_percent": 35, "superconducting_temperature_K": 0.0, "superconducting_temperature_at_other_mu_star_K": {"0.10": 0.2, "0.16": 0}, "superconducting_temperature_anisotropic_K": 0.0, "sommerfeld_coefficient_with_phonon_enhancement_mJ_per_K2_per_mol_of_formula_units": 10, "states_of_both_spins_at_fermi_level_per_eV_per_atom": 0.81, "plasma_energy_eV": 3.9, "root_mean_square_fermi_speed_1e6_m_per_s": 0.29, "coupling_weighted_logarithmic_mean_phonon_energy_meV": 22, "coupling_weighted_root_mean_square_phonon_energy_meV": 24, "lambda_times_mean_square_phonon_energy_meV2": 190, "phonon_energy_below_which_half_of_lambda_lies_meV": 23, "highest_phonon_energy_meV": 36}, "structure": {"origin_choice": 2, "cell": {"a": 4.198, "b": 4.972, "c": 4.422}, "sites": [["Mo", "2a", 0.25, 0.25, 0.1543], ["Ni", "2b", 0.25, 0.75, 0.1666], ["Ni", "4e", 0.25, -0.0014, 0.6596]], "relaxed_in": "r²SCAN", "starting_structure": "a measured one from the Crystallography Open Database"}, "ground_state": {"method": "r²SCAN", "program": "dft", "energy_above_hull_meV_per_atom": 0, "magnetic_order": "none"}, "notes_on_the_results": {"notes": ["The density of states is averaged over much less than 0.1 eV, and a mean over that range differs from it.", "With an eighth of the points on the mesh for the Fermi surface, λ comes out within 1%. The full mesh's density of states is within 3% of the converged one. The phonons' own mesh wasn't refined. The phonons were calculated directly at none of the wavevectors that would double the primitive cell, so an instability there could be missed.", "The remaining notes are on the crystal's structure and ground state.", "Learned potentials relaxed some other structures of this formula and put them higher, and DFT didn't calculate them, so one may still be lower."]}, "run_times": {"this_property": ["r²SCAN single point, 2 runs (8 atoms): 5 s (96 k-points) and 23 s (896 k-points) on 4 vCPUs (Intel Xeon 6975P-C).", "r²SCAN relaxation (8 atoms, 420 k-points, 4 steps): 10 s on 4 vCPUs (AMD EPYC 9R45).", "r²SCAN DFPT electron–phonon coupling with its ground state, Boltzmann resistivity and Eliashberg equations (8 atoms, 9×9×9 k-mesh, 3×3×3 q-mesh, 20×20×20 fine k- and q-mesh): 15 min on 60 vCPUs (Intel Xeon).", "Together these used 15 vCPU-hours."]}}